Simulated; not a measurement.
{"material": "amorphous WO₃", "defect": "interstitial Cu", "method": "These results are calculated by density functional theory, in the hybrid HSE06 unless a key names another functional. The film is modelled by 6 periodic cells, with no surface, which were chosen from 7 for a low energy and a wide gap. First the learned potential PET-MAD-S 1.6 quenched them from the melt at about 70 K/ps, with springs to keep hot anions from pairing. r²SCAN then aged each by keeping whichever of over 100 local disturbances lowered it, and r²SCAN+rVV10 relaxed it to zero stress. Plain r²SCAN then relaxed its atoms once more. Each site is a random hollow of a cell. The film only relaxes about the defect, and isn't melted or annealed with it, so an impurity that was there during growth may be bonded otherwise. The search can move the defect by a bond or more, and to another place at each charge. Our plane-wave PAW DFT code relaxed each charge at fixed volume and spin, first in r²SCAN (500 eV) from distorted starts and from the neighbouring charges' structures, and then in HSE06 (450 eV) from the best of those, at Γ. Spin–orbit coupling and zero-point motion are left out. Charged cells have Kumagai and Oba's correction, and vertical levels that of Gake et al., both in our own code, with the film's dielectric constants from perturbation theory in r²SCAN, at Γ in one to three of its cells.", "known_error": "In our tests, mostly on vacancies, H and main-group guests in oxides and nitrides, a site's thermodynamic level in HSE06 moved by 0.05 eV in VASP at the same structures (root mean square), by 0.2 in a cell four times as large, and by 0.2 with 60% more starts, which moved a mean of six sites by 0.1. Most hardly moved, and a few by 1 eV or more. Those starts moved HSE06's vertical levels by 0.4 eV, and formation energies in both HSE06 and r²SCAN by 0.2, apart from two sites in Si₃N₄. Where we compared them, HSE06's gaps of such cells lay from about 1.5 eV under measured ones (SiO₂ and AlN) to about 1 over (Nb₂O₅), so whether a level near an edge is in a real film's gap isn't settled.", "check_against_measurements": "In HSE06, eleven vertical levels in amorphous oxides were 0.9 eV from measured absorption, photoemission and detrapping energies (root mean square), which misses our bar of 0.6, though an absorption also has the attraction that these leave out. The error in a change was 1.2 eV, against 2.1 for predicting none. HSE06's thermodynamic levels in two silicate glasses failed against redox potentials in melts: under 80% of pairs were in order, and changes were worse than predicting none. A melt compensates each charge and these cells don't, and the errors follow the defect's charge, by about 1 eV for each unit.", "definitions": "A level is the Fermi level at which two relaxed charges are equal in energy, whatever barrier lies between them. A vertical level keeps the atoms of its first charge, and has no attraction between electron and hole. Each method's edges are its own highest filled and lowest empty levels of the same cell with nothing added. They can be tail states, and they and the film's own traps can lie on the miscoordinated atoms that a fast quench leaves. U is the level at which a charge gains an electron less that at which it loses one. It is given only at sites where every carrier is on or beside the defect, and the spin on the Cu changes in both steps with no bond between anions made or broken, so its mean needn't be the difference of the mean levels. A carrier counts as spread if under about half of it lies in a sphere of 15 atoms' volume. So small a cell can't hold a shallow, hydrogen-like state. A state with no unpaired electron is spin-restricted. Each method has its own state of each charge, which is the lowest that it found, except that one with a spread carrier has to be 0.7 eV lower to count, and one with a carrier trapped elsewhere 0.5 eV. Charges that weren't tried can be lower, as the film itself can trap further carriers. A bond is any contact within 0.45 Å of the covalent radii's sum that no third atom bridges at over 80°. Formation energies have the Fermi level at the method's own valence edge, and exchange atoms with fcc Cu. They leave out what the glass itself gained, where undoing the defect shows a gain. If the Cu held all the change, its formal valence would be the charge. An atom's spin or share is that in its Voronoi cell.", "charges_tried": ["+3", "+2", "+1", "0", "−1"], "site": "1 of 6", "place_angstrom": [0.66, 1.11, 10.89], "the_host_cells_atoms_by_number_of_bonds_in_r2scan": {"O": {"1": 15, "2": 64, "3": 2}, "W": {"4": 1, "5": 11, "6": 15}}, "structure_before_relaxing_made_from_the_r2scan_host": {"lattice_angstrom": [[7.698, -0.561, 0.898], [-0.561, 14.321, 0.004], [0.907, 0.011, 14.801]], "positions_angstrom": {"O1": [1.35, 9.5, 7.92], "O2": [3.73, 1.76, 2.95], "O3": [6.06, 6.35, 1.94], "O4": [3.58, 9.76, 12.14], "O5": [6.29, 10.19, 11.89], "O6": [10.1, 3.61, 9.81], "O7": [5.3, 1.0, 10.21], "O8": [7.81, 2.11, 10.06], "O9": [10.26, 9.09, 4.66], "O10": [-0.92, -0.09, 4.93], "O11": [8.85, 5.37, 15.01], "O12": [6.98, 7.35, 10.54], "O13": [1.47, 10.93, 5.85], "O14": [10.16, 1.88, 11.82], "O15": [6.04, 0.47, 13.98], "O16": [12.64, 7.96, 5.04], "O17": [3.41, 7.59, 2.33], "O18": [2.94, 11.73, 7.85], "O19": [9.33, 4.67, 7.25], "O20": [7.71, 2.51, 12.82], "O21": [6.68, 5.74, 7.9], "O22": [13.32, 10.51, 4.89], "O23": [8.38, 12.3, 5.19], "O24": [4.68, 11.65, 13.75], "O25": [2.79, 12.42, 12.19], "O26": [9.25, 10.91, 2.98], "O27": [7.54, -0.59, 10.08], "O28": [14.45, 11.84, 2.8], "O29": [15.32, 9.04, 5.65], "O30": [7.5, 1.92, 3.49], "O31": [13.77, 7.51, 7.34], "O32": [2.96, 8.09, 13.92], "O33": [8.05, 4.69, 2.91], "O34": [3.86, 0.63, 12.33], "O35": [0.86, 11.74, 9.44], "O36": [11.8, 11.4, 2.44], "O37": [4.53, 11.26, 10.05], "O38": [1.59, 0.71, 1.72], "O39": [5.66, 7.35, 14.58], "O40": [6.41, 5.96, 4.95], "O41": [5.16, 14.16, 3.34], "O42": [6.26, 4.53, 14.89], "O43": [10.97, 11.66, 4.98], "O44": [2.15, 10.61, 14.28], "O45": [1.21, 7.3, 3.85], "O46": [2.71, 8.28, 6.01], "O47": [2.48, 6.06, 0.59], "O48": [1.61, 8.01, 11.43], "O49": [3.02, 2.79, 6.29], "O50": [3.92, 9.3, 8.51], "O51": [3.57, -0.01, 6.26], "O52": [0.04, 13.15, 12.0], "O53": [5.75, 1.41, 7.74], "O54": [0.39, 8.53, 13.76], "O55": [9.5, 4.7, 12.18], "O56": [-0.97, 11.02, 7.58], "O57": [8.79, 0.45, 14.3], "O58": [4.68, 4.62, 6.33], "O59": [1.46, 1.26, 4.37], "O60": [5.32, 12.97, 8.17], "O61": [3.41, 4.15, 13.48], "O62": [2.15, 3.82, 3.98], "O63": [4.08, 6.82, 7.68], "O64": [5.48, 3.75, 3.25], "O65": [5.77, 1.68, 1.38], "O66": [7.61, 4.64, 10.55], "O67": [0.95, 3.47, 14.45], "O68": [15.32, 14.36, 8.68], "O69": [1.82, 7.13, 9.02], "O70": [3.18, 13.22, 14.75], "O71": [7.22, 6.05, 12.89], "O72": [12.82, 10.08, 7.37], "O73": [0.56, 13.01, 6.88], "O74": [9.86, 2.79, 2.2], "O75": [5.25, 1.82, 5.08], "O76": [3.35, 1.48, 8.54], "O77": [2.06, 13.84, 10.21], "O78": [3.59, 6.15, 4.65], "O79": [10.97, 9.08, 1.63], "O80": [5.22, 13.01, 11.88], "O81": [1.01, 10.56, 11.9], "W82": [2.88, 4.51, 5.45], "W83": [3.47, 1.08, 10.26], "W84": [5.54, 6.21, 6.75], "W85": [8.1, 6.28, 11.2], "W86": [1.76, 9.12, 12.82], "W87": [7.0, 0.78, 9.23], "W88": [1.99, 2.05, 2.68], "W89": [13.01, 11.81, 3.7], "W90": [4.63, 11.38, 8.18], "W91": [3.36, 11.4, 15.31], "W92": [4.3, 1.49, 6.63], "W93": [13.62, 8.93, 6.13], "W94": [6.47, 5.24, 3.3], "W95": [7.61, 1.66, 14.37], "W96": [0.75, 11.34, 7.63], "W97": [2.8, 7.82, 4.11], "W98": [1.26, 12.29, 11.23], "W99": [5.77, 1.7, 3.2], "W100": [4.83, 11.04, 11.89], "W101": [2.71, 8.23, 7.85], "W102": [3.22, 7.78, 0.5], "W103": [7.18, 5.96, 14.72], "W104": [0.7, -0.03, 5.43], "W105": [4.22, 13.72, 13.23], "W106": [9.05, 3.36, 11.13], "W107": [2.44, 4.53, 14.81], "W108": [9.48, 10.79, 4.98], "Cu109": [0.66, 1.11, 10.89]}}, "gap_in_hse06_ev": 3.86, "gap_in_r2scan_ev": 2.8, "levels": [{"charges": "+3/+2", "above_valence_edge_in_hse06_ev": 0.64, "below_conduction_edge_in_hse06_ev": 3.21, "above_valence_edge_in_r2scan_ev": 0.43}, {"charges": "+2/+1", "above_valence_edge_in_hse06_ev": 2.66, "below_conduction_edge_in_hse06_ev": 1.19, "above_valence_edge_in_r2scan_ev": 1.62}, {"charges": "+1/0", "above_valence_edge_in_hse06_ev": 3.44, "below_conduction_edge_in_hse06_ev": 0.41, "above_valence_edge_in_r2scan_ev": 2.62, "notes_on_hse06": ["Here a carrier lies mainly on the film's atoms beyond the defect's first neighbours at charge 0, in a trap that the film has anyway or that the defect made."]}, {"charges": "0/−1", "above_valence_edge_in_hse06_ev": 3.65, "below_conduction_edge_in_hse06_ev": 0.21, "above_valence_edge_in_r2scan_ev": 2.88, "notes_on_hse06": ["Here a carrier lies mainly on the film's atoms beyond the defect's first neighbours at charge 0 and −1, in a trap that the film has anyway or that the defect made."]}], "vertical_levels": [{"from_charge": "+3", "to_charge": "+2", "above_valence_edge_in_hse06_ev": 2.25, "below_conduction_edge_in_hse06_ev": 1.61}, {"from_charge": "+2", "to_charge": "+1", "above_valence_edge_in_hse06_ev": 3.58, "below_conduction_edge_in_hse06_ev": 0.28}, {"from_charge": "+1", "to_charge": "+2", "above_valence_edge_in_hse06_ev": 1.66, "below_conduction_edge_in_hse06_ev": 2.2}], "u_by_charge_in_hse06_ev": {"+2": 2.02}, "states_in_hse06": [{"charge": "+3", "unpaired_electrons": 0, "carriers": "on or beside the defect", "lowest_of_the_charges_tried_at_fermi_levels": "below 0.64 eV", "formation_energy_in_r2scan_ev": -4.17, "correction_included_in_hse06_ev": 0.8, "bonds_of_the_added_Cu": "O at 1.81, O at 1.83, O at 1.86, O at 1.86 Å", "other_minima": [{"uncorrected_energy_over_this_in_hse06_ev": 0.13, "unpaired_electrons": 2}, {"uncorrected_energy_over_this_in_hse06_ev": 0.4, "unpaired_electrons": 0}], "unpaired_electrons_tried_in_either_method": [0, 2], "starts": {"HSE06": 3, "r²SCAN": 20}, "largest_force_ev_per_angstrom": 0.037, "relaxed_positions_of_atoms_that_moved_over_0.15_angstrom": {"O1": [1.6, 9.46, 7.87], "O3": [5.84, 5.96, 1.71], "O5": [6.26, 10.43, 12.0], "O6": [10.24, 3.67, 9.62], "O7": [5.14, 0.93, 10.19], "O8": [7.58, 2.38, 9.76], "O10": [-0.84, -0.16, 5.06], "O12": [7.17, 7.49, 10.51], "O14": [9.75, 1.78, 11.59], "O15": [5.45, 0.51, 14.17], "O17": [3.57, 7.68, 2.27], "O18": [3.12, 11.8, 7.8], "O19": [9.59, 4.83, 7.21], "O20": [7.18, 1.92, 12.72], "O21": [6.92, 5.75, 7.72], "O24": [4.48, 11.77, 13.78], "O25": [2.61, 12.36, 12.04], "O27": [7.51, -0.04, 10.7], "O28": [14.39, 11.73, 2.63], "O33": [7.9, 4.6, 2.83], "O34": [3.5, 0.64, 12.29], "O35": [1.06, 11.54, 9.51], "O38": [1.55, 0.72, 1.91], "O39": [5.62, 7.04, 14.49], "O40": [6.48, 6.1, 4.8], "O42": [6.59, 4.0, 14.48], "O44": [2.06, 10.41, 14.4], "O45": [1.35, 7.33, 3.8], "O46": [2.91, 8.19, 5.98], "O47": [2.36, 6.12, 0.79], "O49": [3.19, 2.87, 6.22], "O50": [4.14, 9.35, 8.42], "O51": [3.32, 0.07, 6.31], "O52": [-0.05, 13.27, 11.8], "O54": [0.37, 8.25, 13.75], "O55": [9.53, 4.55, 12.04], "O56": [-0.8, 10.77, 7.71], "O57": [8.07, 0.37, 14.3], "O58": [4.81, 4.74, 6.23], "O59": [1.4, 1.31, 4.53], "O60": [5.51, 12.96, 8.45], "O61": [3.6, 4.29, 13.69], "O63": [4.32, 6.84, 7.72], "O64": [5.4, 3.7, 3.51], "O65": [5.67, 1.8, 1.45], "O66": [7.73, 4.8, 10.33], "O67": [1.13, 3.33, 14.22], "O68": [15.32, 14.16, 8.94], "O69": [2.05, 7.2, 9.06], "O70": [2.81, 13.09, 14.77], "O71": [7.32, 5.96, 12.8], "O72": [13.09, 10.2, 7.44], "O73": [0.58, 12.89, 6.97], "O75": [5.28, 1.6, 5.21], "O78": [3.74, 6.13, 4.4], "O79": [11.05, 9.02, 1.46], "O80": [4.98, 13.12, 11.99], "O81": [0.82, 10.49, 12.14], "W82": [3.03, 4.61, 5.35], "W83": [3.33, 1.01, 10.37], "W84": [5.74, 6.28, 6.67], "W85": [8.25, 6.37, 11.11], "W86": [1.75, 8.99, 12.96], "W88": [1.96, 2.05, 2.86], "W92": [4.1, 1.47, 6.88], "W95": [7.32, 1.99, 14.63], "W96": [0.85, 11.22, 7.62], "W98": [1.07, 12.05, 11.26], "W99": [5.72, 1.61, 3.5], "W101": [2.97, 8.2, 7.82], "W103": [7.18, 5.69, 14.56], "W104": [0.76, -0.1, 5.54], "W105": [3.87, 13.74, 13.32], "W106": [9.08, 3.42, 10.8], "W107": [2.53, 4.57, 14.94], "Cu109": [0.01, 0.73, 11.64]}}, {"charge": "+2", "unpaired_electrons": 1, "carriers": "on or beside the defect", "lowest_of_the_charges_tried_at_fermi_levels": "above 0.64 eV and below 2.66 eV", "formation_energy_in_r2scan_ev": -3.74, "correction_included_in_hse06_ev": 0.51, "bonds_of_the_added_Cu": "O at 1.88, O at 1.89, O at 1.92, O at 1.96 Å", "atoms_with_most_spin": [{"atom": "Cu109", "spin": 0.79}], "other_minima": [{"uncorrected_energy_over_this_in_hse06_ev": 0.08, "unpaired_electrons": 1}], "unpaired_electrons_tried_in_either_method": [1], "starts": {"HSE06": 2, "r²SCAN": 14}, "largest_force_ev_per_angstrom": 0.022, "relaxed_positions_of_atoms_that_moved_over_0.15_angstrom": {"O1": [1.6, 9.45, 7.84], "O2": [3.67, 1.93, 3.09], "O3": [5.82, 6.18, 1.85], "O4": [3.44, 9.43, 11.97], "O5": [6.13, 9.57, 12.18], "O6": [9.84, 3.53, 9.64], "O7": [4.98, 0.9, 10.23], "O8": [7.35, 2.22, 9.87], "O10": [-0.83, -0.22, 5.0], "O12": [7.08, 7.46, 10.52], "O13": [1.74, 11.02, 5.82], "O14": [9.53, 1.69, 11.57], "O15": [5.14, 1.65, 14.24], "O16": [12.73, 8.11, 5.03], "O18": [3.12, 11.65, 8.14], "O19": [9.56, 4.86, 7.2], "O20": [7.28, 2.81, 12.7], "O21": [6.88, 5.77, 7.77], "O23": [8.52, 12.36, 5.24], "O24": [4.68, 11.36, 13.6], "O25": [3.06, 12.11, 11.59], "O26": [9.4, 10.91, 2.89], "O27": [7.33, -0.37, 10.52], "O29": [15.38, 9.16, 5.72], "O30": [7.43, 2.09, 3.66], "O32": [2.79, 8.09, 14.08], "O33": [7.86, 4.68, 2.84], "O34": [3.21, 0.79, 12.27], "O35": [0.83, 11.55, 9.42], "O36": [11.92, 11.38, 2.29], "O37": [5.09, 11.13, 10.19], "O39": [5.5, 7.16, 14.58], "O40": [6.49, 6.13, 4.88], "O41": [5.28, 14.17, 3.17], "O42": [6.34, 4.27, 14.76], "O43": [11.06, 11.74, 4.81], "O45": [1.3, 7.4, 4.09], "O46": [3.01, 8.27, 6.07], "O47": [2.3, 6.08, 0.73], "O48": [1.48, 7.92, 11.59], "O49": [3.13, 2.91, 6.22], "O50": [4.08, 9.27, 8.67], "O51": [3.2, 0.09, 6.2], "O52": [0.4, 13.17, 11.99], "O53": [5.56, 1.24, 7.76], "O54": [0.21, 8.46, 13.8], "O55": [9.4, 4.58, 12.04], "O56": [-0.73, 10.69, 7.43], "O57": [7.62, 0.58, 14.1], "O58": [4.79, 4.75, 6.26], "O59": [1.35, 1.33, 4.46], "O60": [5.45, 12.97, 8.38], "O61": [3.41, 4.29, 13.59], "O63": [4.26, 6.82, 7.77], "O64": [5.37, 3.77, 3.55], "O65": [5.72, 1.97, 1.53], "O66": [7.48, 4.77, 10.43], "O67": [0.95, 3.44, 14.2], "O68": [15.2, 14.21, 8.87], "O69": [1.94, 7.18, 9.14], "O72": [12.91, 10.16, 7.48], "O74": [9.7, 2.78, 2.21], "O75": [5.2, 1.59, 5.14], "O76": [3.18, 1.56, 8.45], "O77": [1.92, 13.79, 9.96], "O78": [3.75, 6.18, 4.46], "O80": [5.05, 13.84, 12.61], "W82": [3.0, 4.64, 5.35], "W83": [3.17, 1.05, 10.13], "W84": [5.7, 6.28, 6.71], "W86": [1.62, 9.04, 12.96], "W87": [6.74, 0.71, 9.24], "W90": [4.81, 11.35, 8.34], "W91": [3.48, 11.34, 15.21], "W92": [4.13, 1.46, 6.61], "W94": [6.32, 5.25, 3.32], "W95": [7.1, 2.24, 14.34], "W96": [0.89, 11.24, 7.54], "W97": [2.89, 7.91, 4.22], "W98": [1.39, 12.05, 11.1], "W100": [4.78, 10.55, 11.96], "W101": [2.93, 8.18, 7.96], "W103": [7.06, 5.86, 14.67], "W105": [3.78, 14.54, 13.51], "W106": [8.79, 3.37, 10.94], "W108": [9.59, 10.87, 4.91], "Cu109": [-0.16, 0.34, 11.49]}}, {"charge": "+1", "unpaired_electrons": 0, "carriers": "on or beside the defect", "lowest_of_the_charges_tried_at_fermi_levels": "above 2.66 eV and below 3.44 eV", "formation_energy_in_r2scan_ev": -2.11, "correction_included_in_hse06_ev": 0.22, "bonds_of_the_added_Cu": "O at 1.93, O at 1.94, O at 2.02, O at 2.12 Å", "other_minima": [{"uncorrected_energy_over_this_in_hse06_ev": 0.67, "unpaired_electrons": 2, "carriers": "some trapped elsewhere in the film"}], "unpaired_electrons_tried_in_either_method": [0, 2], "starts": {"HSE06": 2, "r²SCAN": 17}, "largest_force_ev_per_angstrom": 0.027, "relaxed_positions_of_atoms_that_moved_over_0.15_angstrom": {"O2": [3.7, 1.97, 3.07], "O6": [9.97, 3.6, 9.67], "O7": [5.07, 1.04, 10.23], "O8": [7.5, 2.28, 9.89], "O12": [7.08, 7.5, 10.63], "O14": [9.74, 1.77, 11.61], "O15": [5.47, 1.05, 13.95], "O17": [3.3, 7.44, 2.42], "O20": [7.38, 2.83, 12.73], "O24": [4.73, 11.16, 13.9], "O25": [2.92, 12.37, 12.12], "O27": [7.37, -0.38, 10.3], "O34": [3.37, 0.69, 12.26], "O37": [4.62, 11.4, 10.14], "O38": [1.7, 0.64, 1.84], "O39": [5.72, 7.28, 14.77], "O42": [6.38, 4.38, 14.81], "O45": [1.2, 7.37, 4.12], "O46": [2.88, 8.37, 6.08], "O47": [2.52, 5.91, 0.53], "O48": [1.71, 7.89, 11.51], "O50": [4.01, 9.33, 8.64], "O51": [3.38, 0.04, 6.16], "O52": [0.17, 12.96, 11.98], "O53": [5.59, 1.38, 7.73], "O56": [-0.88, 10.87, 7.64], "O57": [8.07, 0.55, 13.93], "O65": [5.67, 1.79, 1.4], "O66": [7.55, 4.79, 10.47], "O67": [0.92, 3.38, 14.29], "O76": [3.19, 1.44, 8.44], "O79": [10.84, 8.92, 1.88], "O80": [5.19, 13.13, 12.38], "O81": [1.11, 10.43, 11.88], "W83": [3.25, 1.06, 10.15], "W86": [1.86, 9.01, 12.88], "W87": [6.81, 0.84, 9.19], "W91": [3.48, 11.18, 15.31], "W95": [7.2, 1.99, 14.25], "W98": [1.39, 12.09, 11.18], "W102": [3.22, 7.58, 0.62], "W105": [3.9, 14.03, 13.25], "W106": [8.91, 3.41, 10.96], "W107": [2.4, 4.39, 14.75], "Cu109": [-0.08, 0.35, 11.3]}}, {"charge": "0", "unpaired_electrons": 1, "carriers": "some trapped elsewhere in the film", "lowest_of_the_charges_tried_at_fermi_levels": "above 3.44 eV and below 3.65 eV", "formation_energy_in_r2scan_ev": 0.5, "bonds_of_the_added_Cu": "O at 1.93, O at 1.95, O at 2.01, O at 2.13 Å", "atoms_with_most_spin": [{"atom": "W91", "spin": 0.29, "from_the_added_atom_angstrom": 5.6, "bonds": "O at 1.77, O at 1.88, O at 1.91, O at 1.92, O at 2.02, O at 2.03 Å"}, {"atom": "W108", "spin": 0.2, "from_the_added_atom_angstrom": 8.4, "bonds": "O at 1.71, O at 1.87, O at 1.89, O at 1.92, O at 1.97, O at 2.25 Å"}, {"atom": "W97", "spin": 0.14, "from_the_added_atom_angstrom": 9.9, "bonds": "O at 1.68, O at 1.86, O at 1.90, O at 1.94, O at 1.96, O at 2.27 Å"}, {"atom": "W102", "spin": 0.13, "from_the_added_atom_angstrom": 7.8, "bonds": "O at 1.75, O at 1.82, O at 1.86, O at 1.86, O at 1.87 Å"}], "unpaired_electrons_tried_in_either_method": [1], "starts": {"HSE06": 2, "r²SCAN": 20}, "largest_force_ev_per_angstrom": 0.025, "relaxed_positions_of_atoms_that_moved_over_0.15_angstrom": {"O2": [3.71, 1.96, 3.06], "O4": [3.65, 9.69, 12.01], "O6": [9.99, 3.62, 9.68], "O7": [5.09, 1.06, 10.22], "O8": [7.54, 2.29, 9.89], "O12": [7.06, 7.5, 10.63], "O14": [9.76, 1.79, 11.61], "O15": [5.51, 1.06, 13.94], "O17": [3.21, 7.45, 2.43], "O20": [7.41, 2.85, 12.73], "O24": [4.77, 11.18, 13.85], "O25": [2.94, 12.39, 12.12], "O27": [7.41, -0.36, 10.28], "O34": [3.41, 0.73, 12.26], "O35": [1.0, 11.66, 9.43], "O37": [4.57, 11.44, 10.12], "O38": [1.71, 0.64, 1.82], "O39": [5.76, 7.31, 14.81], "O42": [6.37, 4.4, 14.81], "O45": [1.16, 7.39, 4.2], "O46": [2.91, 8.37, 6.12], "O47": [2.52, 5.94, 0.51], "O48": [1.71, 7.9, 11.49], "O50": [4.03, 9.35, 8.62], "O51": [3.45, 0.02, 6.17], "O52": [0.19, 12.97, 11.96], "O57": [8.12, 0.57, 13.92], "O66": [7.55, 4.78, 10.49], "O67": [0.94, 3.41, 14.31], "O72": [12.95, 10.11, 7.46], "O76": [3.21, 1.46, 8.43], "O79": [10.9, 8.93, 1.81], "O80": [5.22, 13.18, 12.33], "O81": [1.12, 10.44, 11.89], "W83": [3.28, 1.08, 10.14], "W86": [1.89, 9.01, 12.87], "W87": [6.84, 0.86, 9.17], "W91": [3.48, 11.25, 15.27], "W95": [7.25, 2.01, 14.26], "W98": [1.41, 12.1, 11.17], "W101": [2.82, 8.31, 7.94], "W102": [3.24, 7.65, 0.62], "W105": [3.94, 14.06, 13.23], "W106": [8.92, 3.43, 10.97], "Cu109": [-0.03, 0.38, 11.28]}}, {"charge": "−1", "unpaired_electrons": 2, "carriers": "some trapped elsewhere in the film", "lowest_of_the_charges_tried_at_fermi_levels": "above 3.65 eV", "formation_energy_in_r2scan_ev": 3.38, "correction_included_in_hse06_ev": -0.13, "bonds_of_the_added_Cu": "O at 1.92, O at 1.94, O at 2.02, O at 2.15 Å", "atoms_with_most_spin": [{"atom": "W88", "spin": 0.49, "from_the_added_atom_angstrom": 7.0, "bonds": "O at 1.68, O at 1.96, O at 1.99, O at 2.01, O at 2.04, O at 2.27 Å"}, {"atom": "W91", "spin": 0.38, "from_the_added_atom_angstrom": 5.6, "bonds": "O at 1.77, O at 1.90, O at 1.92, O at 1.93, O at 2.00, O at 2.03 Å"}, {"atom": "W99", "spin": 0.24, "from_the_added_atom_angstrom": 6.2, "bonds": "O at 1.81, O at 1.86, O at 1.87, O at 1.95, O at 2.03, O at 2.06 Å"}, {"atom": "W108", "spin": 0.16, "from_the_added_atom_angstrom": 8.3, "bonds": "O at 1.71, O at 1.87, O at 1.89, O at 1.90, O at 1.99, O at 2.24 Å"}], "other_minima": [{"uncorrected_energy_over_this_in_hse06_ev": 0.13, "unpaired_electrons": 0}], "unpaired_electrons_tried_in_either_method": [0, 2], "starts": {"HSE06": 4, "r²SCAN": 24}, "largest_force_ev_per_angstrom": 0.031, "relaxed_positions_of_atoms_that_moved_over_0.15_angstrom": {"O2": [3.74, 2.04, 3.09], "O3": [6.21, 6.33, 1.96], "O4": [3.69, 9.7, 12.0], "O5": [6.37, 10.3, 11.78], "O7": [5.12, 1.06, 10.26], "O8": [7.59, 2.29, 9.91], "O12": [7.06, 7.5, 10.63], "O13": [1.3, 10.89, 5.84], "O14": [9.81, 1.81, 11.65], "O15": [5.58, 1.01, 13.89], "O17": [3.16, 7.4, 2.44], "O20": [7.43, 2.84, 12.71], "O24": [4.81, 11.15, 13.85], "O25": [2.97, 12.38, 12.11], "O27": [7.41, -0.39, 10.26], "O32": [3.15, 8.05, 13.92], "O33": [8.22, 4.74, 2.98], "O34": [3.42, 0.71, 12.28], "O35": [1.02, 11.67, 9.43], "O37": [4.59, 11.44, 10.11], "O38": [1.76, 0.65, 1.78], "O39": [5.82, 7.37, 14.88], "O41": [4.98, 14.19, 3.25], "O45": [1.13, 7.35, 4.25], "O46": [2.9, 8.39, 6.12], "O47": [2.62, 5.93, 0.43], "O48": [1.74, 7.91, 11.48], "O50": [4.03, 9.34, 8.63], "O52": [0.21, 12.95, 11.96], "O54": [0.56, 8.47, 13.77], "O57": [8.2, 0.53, 13.88], "O61": [3.48, 3.99, 13.36], "O66": [7.56, 4.78, 10.52], "O67": [0.98, 3.42, 14.23], "O70": [3.3, 13.17, 14.65], "O72": [12.95, 10.09, 7.47], "O74": [9.81, 2.71, 2.06], "O78": [3.59, 6.19, 4.83], "O79": [10.9, 8.92, 1.85], "O80": [5.25, 13.14, 12.3], "O81": [1.17, 10.44, 11.87], "W83": [3.31, 1.09, 10.16], "W86": [1.95, 9.01, 12.86], "W87": [6.87, 0.87, 9.18], "W88": [1.74, 2.07, 2.66], "W91": [3.51, 11.25, 15.27], "W95": [7.33, 1.96, 14.24], "W97": [2.74, 7.84, 4.25], "W98": [1.44, 12.1, 11.16], "W99": [5.58, 1.73, 3.11], "W101": [2.81, 8.31, 7.94], "W102": [3.27, 7.65, 0.63], "W105": [3.97, 14.02, 13.21], "W106": [8.94, 3.43, 11.02], "W107": [2.53, 4.43, 14.67], "W108": [9.41, 10.79, 4.84], "Cu109": [0.01, 0.37, 11.25]}}]}